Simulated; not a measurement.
{"formula": "AlTaO4", "space_group": "C2/m", "property": "point defect", "of": {"defect": "O vacancy", "site": ["O", "4i", 0.1413, 0, 0.026]}, "method": {"name": "HSE06 supercell at one k-point, with the atoms held where r²SCAN left them after a search in PBEsol, and corrected for its size", "program": "VASP 6.6.1, with our DFT code for the band gap and the permittivities, and pydefect 0.10.1 for the correction", "known_error": "Seven anion vacancies' levels were 0.5 eV from measured ones on average."}, "notes": ["VASP then ran HSE06 on four of the defect's structures and on the perfect cell, with the atoms held. Those are the states that were stable in r²SCAN or might become so, and the hybrid hasn't tested any other charge. The valence-band top is the perfect cell's highest level, moved by r²SCAN's step from its k-point to the true top, and the gap of 5.7 eV is HSE06's by our DFT code. These values leave out spin–orbit coupling, which hardly changes the ground state's gap.", "The remaining notes are on the crystal's structure and ground state.", "A real form can lie above another if it is made at high pressure or temperature. DFT can also misrank two forms, as r²SCAN puts rutile above anatase, and hcp Co above bcc.", "In a wide-gap oxide of Ti, V, Nb, Ta, Mo or W, the gap in r²SCAN is typically 0 to 15% below the measured edge of absorption, by our tests."], "caution": "Some of these results are doubtful; see the notes after them.", "values": {"host_band_gap_eV": 5.74, "stable_charges": [2, 1, 0, -1], "further_charges_may_be_stable": true, "transition_levels": [{"charges": "+2/+1", "above_valence_band_eV": 4.03, "below_conduction_band_eV": 1.71}, {"charges": "+1/0", "above_valence_band_eV": 4.2, "below_conduction_band_eV": 1.54}, {"charges": "0/-1", "above_valence_band_eV": 5.11, "below_conduction_band_eV": 0.63}]}, "structure": {"cell": {"a": 12.131, "b": 3.779, "c": 6.457, "beta": 107.69}, "sites": [["Al", "4i", 0.2009, 0, 0.3208], ["Ta", "4i", 0.1057, 0, 0.7334], ["O", "4i", 0.0576, 0, 0.3646], ["O", "4i", 0.1413, 0, 0.026], ["O", "4i", 0.2623, 0, 0.642], ["O", "4i", 0.3585, 0, 0.2974]], "relaxed_in": "r²SCAN", "starting_structure": "a measured one from the Crystallography Open Database"}, "ground_state": {"method": "r²SCAN", "program": "our DFT code", "energy_above_hull_meV_per_atom": 7, "magnetic_order": "none"}, "notes_on_the_results": {"notes": ["Charges from +2 to −2 were calculated, in a supercell of 96 atoms whose images lie 9.9 Å apart. There, at one mean-value k-point, away from Γ, VASP relaxed 14 defect structures with PBEsol, and then, with r²SCAN, the best at each charge that the defect held. A relaxation stops, often at its first step in the second functional, once it is predicted to gain under 4 meV more in the first or 8 meV in the second, and that gain is counted. One that runs out of steps may have up to 50 meV left. The size correction (after Kumagai and Oba) uses a static permittivity of 9.0 to 13.3 by axis. Of three sites it is on the one that is lowest at a charge of +2, by 0.09 and 0.92 eV in PBEsol. Its other charges were started only there, and on another site its levels may differ. Of the four sites that O has, only three were calculated.", "As the Fermi level rises through the gap, the defect's charge seems to go from +2 to +1, then 0, then −1. (+2/+1) lies 4.03 eV above the valence-band top and 1.71 eV below the conduction-band bottom. (+1/0) lies 4.20 eV above the valence-band top and 1.54 eV below the conduction-band bottom. (0/−1) lies 5.11 eV above the valence-band top and 0.63 eV below the conduction-band bottom.", "Counting from the valence-band top, the study from r²SCAN's energies, in the same gap, has (+2/+1) at 3.87 eV; (+1/0) at 4.20 eV; (0/−1) at 5.10 eV.", "At a charge of +2, its nearest Ta (at first 1.81 Å away) moves about 0.4 Å outwards, and its nearest Al (at first 1.82 Å away) moves about 0.3 Å outwards. At a charge of +1, with one unpaired electron and 67% of the atoms' spin on one Ta, its nearest Ta (at first 1.81 Å away) moves about 0.1 Å outwards, and its nearest Al (at first 1.82 Å away) moves about 0.1 Å outwards. At a charge of 0, its nearest Ta (at first 1.81 Å away) moves about 0.15 Å inwards, and its nearest Al (at first 1.82 Å away) moves about 0.35 Å inwards. At a charge of −1, with one unpaired electron and 77% of the atoms' spin on one Ta, its nearest Ta (at first 1.81 Å away) moves about 0.15 Å inwards, and its nearest Al (at first 1.82 Å away) moves about 0.55 Å inwards.", "The study in r²SCAN has these doubts, which the hybrid hasn't tested. A separate search, for the crystal's neutral vacancies, which our DFT code relaxed from a learned potential's guesses, found this defect lower, with a formation energy at the valence-band top of 2.11 eV at a charge of 0, though perhaps on another site. So a stable charge or a level may be missing or wrong here.", "The charge +1 is stable by only 0.08 eV, which is within this method's error, so it may not be stable at all. In such a compound of Ta, HSE06's gap may be too wide as well as too narrow, and the levels' depths err with it.", "The remaining notes are on the crystal's structure and ground state.", "The crystal lies 7 meV per atom above another structure of this formula, a measured one (COD 9004254) in space group Pbcn."]}, "run_times": {"this_property": ["Our DFT code, r²SCAN single point (12 atoms, 72 k-points): 5 s on 4 vCPUs (Intel Xeon Platinum 8375C).", "Our DFT code, HSE06 single point with band energies (12 atoms, 36 k-points, bands at 7 k-points): 35 s on 16 vCPUs (AMD EPYC).", "Our DFT code, r²SCAN single point with band energies (12 atoms, 128 k-points, bands at 4 k-points): 8 s on 4 vCPUs (AMD EPYC).", "Our DFT code, r²SCAN DFPT Γ-point phonons, permittivity and Born charges with their ground state (12 atoms, 72 k-points, further k-points of its own for the field's response): 15 s on 16 vCPUs (AMD EPYC).", "pydefect, finite-size charge corrections, 18 runs: 2 to 3 s each on 4 vCPUs, summing to 47 s.", "Its runs, timed or not, include those on the perfect crystal, and the semilocal search for the defect's structures."]}}